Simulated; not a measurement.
{"formula": "BaPd3Sb", "space_group": "Imma", "property": "plasma frequency and Fermi velocity", "method": {"name": "r²SCAN", "program": "The DFT code and BoltzTraP2 26.3.1", "known_error": "In our tests on 28 metals, its plasma frequencies missed the measured ones by 13% in the median and were mostly too high, most of all in the magnets Fe and FeSn, at 1.7 and 2.6 times the measured."}, "notes": ["BoltzTraP2 interpolated the bands from 998 irreducible k-points. The sums over the Fermi surface are at 300 K, without spin–orbit coupling. The plasma frequency is Drude's, unscreened. All electrons are taken to have one mean free path λ, which isn't calculated. Correlations that make electrons heavier are left out."], "values": {"plasma_frequency_eV": 2.76, "rms_fermi_velocity_1e5_m_per_s": 4.78, "resistivity_times_mean_free_path_1e-16_ohm_m2": 32.8, "lowest_plasma_frequency_eV": 2.44, "highest_plasma_frequency_eV": 3.05, "resistivity_times_mean_free_path_along_best_axis_1e-16_ohm_m2": 28.8, "resistivity_times_mean_free_path_along_worst_axis_1e-16_ohm_m2": 38.0}, "structure": {"cell": {"a": 5.774, "b": 9.591, "c": 8.685}, "sites": [["Ba", "4e", 0, 0.25, 0.46], ["Pd", "4e", 0, 0.25, 0.8654], ["Pd", "8g", 0.25, 0.5268, 0.25], ["Sb", "4a", 0, 0, 0]], "relaxed_in": "r²SCAN", "starting_structure": "a calculated one from the Open Quantum Materials Database"}, "ground_state": {"method": "r²SCAN", "program": "dft", "energy_above_hull_meV_per_atom": 41, "magnetic_order": "none"}, "notes_on_the_results": {"notes": ["The plasma frequency is 3.05 eV along a, 2.76 along b and 2.44 along c, with a root mean square of 2.76. On their own k-mesh, these sums have 0.31 states per eV and atom at the Fermi level.", "The resistivity times λ is 28.8 × 10⁻¹⁶ Ω m² along a, 32.9 along b and 38.0 along c, with a harmonic mean of 32.8.", "The remaining notes are on the crystal's structure and ground state.", "The crystal lies 41 meV per atom above another structure of this formula, one built by analogy with a form of BaPd₃P, in space group I4_1md."]}, "run_times": {"this_property": ["r²SCAN single point with band energies (10 atoms, 180 k-points, bands at 54 k-points): 25 s on 4 vCPUs (AMD EPYC).", "r²SCAN single point with band energies, 6 runs (10 atoms, 180 k-points): from 15 s (bands at 144 k-points) to 33 s (bands at 320 k-points) on 16 vCPUs (AMD EPYC), summing to 2.6 min.", "BoltzTraP2, band interpolation and Boltzmann transport, 4 runs (10 atoms, 4 bands): from 4 s (54 irreducible k-points) to 10 s (998 irreducible k-points) on 4 vCPUs (Intel Xeon), summing to 25 s.", "Together these used 45 vCPU-minutes."]}}